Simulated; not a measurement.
{"formula": "Mg2MnI6", "space_group": "P-31m", "property": "effective masses", "method": {"name": "r²SCAN+U+rVV10 without spin–orbit coupling or phonons, as the bare bands' conductivity masses, averaged over each edge's carriers at 300 K", "program": "The DFT code and BoltzTraP2 26.3.1", "known_error": "We have no test on magnets, whose masses depend strongly on the functional and the U."}, "notes": ["A carrier's mass is the harmonic mean over directions.", "The distance to the next band is the least at one k-point, among the states within 0.1 eV of the edge.", "The masses are averaged over magnetic domains.", "Spin–orbit coupling on its heavy atoms can change the masses markedly.", "The moments are held in their order, which a real crystal may have lost at 300 K. Another order, even of nearly the same energy, can halve or double a heavy mass.", "These masses can depend strongly on the U, and with the same U two codes differed by a quarter in one of our tests. Real carriers in such a crystal may hop as small polarons, which are left out.", "The remaining notes are on the crystal's structure and ground state.", "In our tests on five chlorides and bromides, the gap in r²SCAN with a U was up to 1.5 eV too narrow.", "With spin–orbit coupling a gap in r²SCAN+U+rVV10 is usually too narrow, so it needn't be nearer the real one than the gap without.", "r²SCAN+U+rVV10 can choose the wrong magnetic order, or give one to a crystal that really has none."], "caution": "The crystal's structure or ground state is in some doubt; see the notes after the results.", "structure": {"cell": {"a": 7.189, "c": 6.872}, "sites": [["Mg", "2c", "1/3", "2/3", 0], ["Mn", "1a", 0, 0, 0], ["I", "6k", 0.3332, 0, 0.2428]], "relaxed_in": "r²SCAN+U+rVV10 (U = 1.7 eV on Mn)", "starting_structure": "a calculated one from the Alexandria database"}, "values": {"electron_mass_mₑ": 1.3, "electron_masses_by_direction_mₑ": {"in the ab plane": 0.87, "along c": 12}, "electron_density_of_states_mass_mₑ": 2.0, "effective_density_of_conduction_states_at_300_K_per_cm3": 6.9e+19, "distance_to_the_next_conduction_band_of_its_spin_eV": 0.12, "hole_mass_mₑ": 2.7, "hole_masses_by_direction_mₑ": {"in the ab plane": 2.6, "along c": 2.9}, "hole_density_of_states_mass_mₑ": 6.8, "effective_density_of_valence_states_at_300_K_per_cm3": 4.4e+20, "distance_to_the_next_valence_band_of_its_spin_eV": 0.0}, "ground_state": {"method": "r²SCAN+U+rVV10", "program": "dft", "energy_above_hull_meV_per_atom": 0, "magnetic_order": "antiferromagnetic"}, "notes_on_the_results": {"notes": ["The magnetic cell is twice as large as the crystal's primitive cell. That folds the bands, so the next band can be the same one, brought from another wavevector.", "The remaining notes are on the crystal's structure and ground state.", "The ground state's band edges weren't searched for again with spin–orbit coupling, so its gap with that may be too wide."]}, "run_times": {"this_property": ["r²SCAN+U+rVV10 single point with band energies, 6 runs (18 atoms, 96 k-points, spin-polarised): from 13 s (bands at 1 k-point) to 4.2 min (bands at 320 k-points) on 16 vCPUs, summing to 11 min.", "BoltzTraP2, band interpolation and Boltzmann transport (18 atoms, 20 bands, 479 irreducible k-points): 7 s on 4 vCPUs (AMD EPYC).", "Together these used 3.0 vCPU-hours."]}}